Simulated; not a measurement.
{"formula": "K2BaCu(NO2)6", "space_group": "Fmmm", "property": "magnetic ground state among collinear orders", "method": {"name": "r²SCAN", "program": "dft", "known_error": "On insulators without a U in our tests, it told rightly whether a magnet has a net moment or is an antiferromagnet in 124 of 135, missed measured ordered moments by 0.4 μB on average, and gave an order to 9 of 22 that really have none. Its competing phases and elements may have used one too. Put on one zero, their energies agreed within 0.13 meV per atom in nine of ten, but about one magnetic run in fifty ended in another state."}, "notes": ["The moments are spins alone, and a site's is that within a sphere whose radius is about 0.4 of its atom's shortest bond.", "A label such as N1 counts that element's sites, in the structure's order."], "caution": "Some of these results are doubtful; see the notes after them.", "values": {"magnetic_order": "ferromagnetic", "kind_of_order_is_decided_in_this_method": false, "net_moment_μB_per_formula_unit": 1.0, "magnetisation_T": 0.037, "site_moments_μB": {"Cu": 0.56, "N1": 0.04, "N2": 0.05}, "list_of_orders": [{"order": "spins opposed in all of the Cu–Cu pairs at 7.53 Å and none at 7.72 Å", "energy_meV_per_magnetic_atom": -0.8}, {"order": "spins opposed in half of the Cu–Cu pairs at 7.53 Å and half at 7.72 Å", "energy_meV_per_magnetic_atom": -0.8}, {"order": "spins opposed in all of the Cu–Cu pairs at 7.53 Å and all at 7.72 Å", "energy_meV_per_magnetic_atom": -0.8}, {"order": "parallel spins", "energy_meV_per_magnetic_atom": 0}]}, "structure": {"cell": {"a": 10.621, "b": 10.666, "c": 11.197}, "sites": [["K", "8f", 0.25, 0.25, 0.25], ["Ba", "4a", 0, 0, 0], ["Cu", "4b", 0, 0, 0.5], ["N", "8g", 0.3095, 0, 0], ["N", "8h", 0, 0.3097, 0], ["N", "8i", 0, 0, 0.294], ["O", "16m", 0, 0.1001, 0.2351], ["O", "16n", 0.2496, 0, 0.0955], ["O", "16o", 0.1007, 0.25, 0]], "relaxed_in": "r²SCAN", "starting_structure": "a measured one from the Crystallography Open Database"}, "ground_state": {"method": "r²SCAN", "program": "dft", "energy_above_hull_meV_per_atom": 159}, "notes_on_the_results": {"notes": ["By their coarse meshes of k-points, the list's energies can be several meV off.", "The magnetic order is undecided, since the lowest states are too close to rank with confidence. One of them has opposed spins and no net moment, and the values are for another. The spins lie 7.5 Å or more apart and hardly couple, so they would be paramagnetic at all but the lowest temperatures.", "No state is clearly lower than this one, of those found from six collinear starts. The list's distances and energies, per Cu, are from rougher runs with fewer k-points, on the structure relaxed from parallel spins. With the full k-points, and relaxed only where that promised a gain, the best other state lies 0.9 meV per Cu lower. That is so slight that parallel spins are shown by convention. The gap depends on the order: in r²SCAN and on the same k-points, another state, with opposed spins and no net moment, has a gap that is 0.08 eV wider. The list leaves out further states, from +0.2 up.", "Without a U, the gap in r²SCAN of a compound with moments on an open d shell can be several times too narrow."]}}